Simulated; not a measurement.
{"formula": "GaGeTe", "space_group": "R-3m", "property": "dielectric response", "method": {"name": "r²SCAN perturbation theory for the field, and r²SCAN+rVV10 finite displacements for the vibrations, at 0 K", "program": "dft", "known_error": "In our tests against measurements, in r²SCAN, electronic permittivities of main-group and closed-shell compounds were typically 4% too high (65 crystals), and static ones under 20 were 4% off (85, mostly measured at room temperature)."}, "notes": ["In our tests on crystals that have gaps under 1.5 eV and no Pb or Bi, the electronic permittivity was up to 40% off.", "The indices and the reflectance, at normal incidence, hold well below the gap and above the vibrations, and the polarisability is by Clausius and Mossotti's relation. A single permittivity is a mean over directions, and the single index and the reflectance follow from the mean electronic permittivity. The principal indices are listed lowest first, and the birefringence is their spread.", "Tensors have x along a and y in the plane of a and b, and a Born tensor is that of the atom at its site's listed position, with a row for each direction of the field.", "The listed frequencies are harmonic, at Γ and transverse, with each degenerate set given once. Stability away from Γ wasn't calculated.", "The values leave out spin–orbit coupling.", "The remaining notes are on the crystal's structure and ground state.", "Without spin–orbit coupling, a narrow gap in r²SCAN+rVV10 of a compound of Sb, Te, Hg or Tl can be too wide as well as too narrow."], "structure": {"cell": {"a": 4.05, "c": 35.077}, "sites": [["Ga", "6c", 0, 0, 0.2472], ["Ge", "6c", 0, 0, 0.178], ["Te", "6c", 0, 0, 0.3835]], "relaxed_in": "r²SCAN+rVV10", "starting_structure": "a calculated one from the Materials Project"}, "values": {"static_permittivity": 11.8, "electronic_permittivity": 10.4, "ionic_permittivity": 1.4, "refractive_index": 3.23, "principal_refractive_indices": [2.926, 3.371, 3.371], "birefringence": 0.446, "reflectance_below_the_gap": 0.278, "electronic_polarisability_Å3_per_formula_unit": 15.0, "static_permittivity_tensor": [[13.3, 0, 0], [0, 13.3, 0], [0, 0, 8.81]], "electronic_permittivity_tensor": [[11.4, 0, 0], [0, 11.4, 0], [0, 0, 8.56]], "born_charges_e": [{"site": "Ga", "mean": 1.82, "tensor": [[2.19, 0, 0], [0, 2.19, 0], [0, 0, 1.07]]}, {"site": "Ge", "mean": -0.06, "tensor": [[0.02, 0, 0], [0, 0.02, 0], [0, 0, -0.22]]}, {"site": "Te", "mean": -1.76, "tensor": [[-2.22, 0, 0], [0, -2.22, 0], [0, 0, -0.85]]}], "infrared_active_frequencies_cm-1": [57, 143, 180, 273], "permittivity_that_each_adds": [0.0, 0.03, 1.31, 0.05], "other_optical_frequencies_cm-1": [42, 79, 180, 210, 278, 297], "highest_polar_longitudinal_frequency_cm-1": 276}, "measured": ["Measured: highest zone-centre phonon 296 cm⁻¹ (alpha, trigonal layered, 300 K, Raman scattering)."], "ground_state": {"method": "r²SCAN+rVV10", "program": "dft", "energy_above_hull_meV_per_atom": 0, "magnetic_order": "none"}, "notes_on_the_results": {"notes": ["Of the 1.40 that the ions add to the mean permittivity, 1.31 comes from the vibration at 180 cm⁻¹ (kinetic energy 65% Ga and 35% Te). The polar vibrations' mean frequency, weighted by what each adds and taken over inverse squares, is 182 cm⁻¹. That leaves out those under 180 cm⁻¹, which together add only 0.04.", "The lowest optical vibration's kinetic energy is 65% Te and 35% Ga, and the highest one's 59% Ge and 38% Ga.", "The structure's symmetry forbids piezoelectricity."]}, "run_times": {"this_property": ["r²SCAN+rVV10 finite-difference Γ-point phonons with their ground state (6 atoms, 338 k-points): 72 s on 16 vCPUs (AMD EPYC).", "r²SCAN DFPT permittivity and Born charges with their ground state (6 atoms, 338 k-points, 3,600-point k-mesh for the field's response in a reduced basis): 12 min on 32 vCPUs (AMD EPYC).", "Together these used 6.8 vCPU-hours."]}}